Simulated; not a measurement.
{"formula": "Li2ReF6", "space_group": "P4_2/mnm", "property": "Bader charges", "method": {"name": "r²SCAN, with Bader's analysis of the density", "program": "our DFT code", "known_error": "In our tests on over 100 crystals, our DFT code's and VASP's mean charges of an element differed by 0.01 e in the median, and by about 0.3 e at most, in perchlorates, where our DFT code's match a calculation with all the electrons."}, "notes": ["A Bader charge is not an oxidation state: in a salt it's usually smaller, and in an alloy it also counts how the atoms share the space.", "Our own script averages the atoms' charges, and gives any maximum of the density on a bond between two like atoms of a non-metal or metalloid to those atoms.", "The values leave out spin–orbit coupling.", "The remaining notes are on the crystal's structure and ground state.", "With spin–orbit coupling a gap in r²SCAN is usually too narrow, so it needn't be nearer the real one than the gap without.", "The magnetic orders were compared without spin–orbit coupling, which is strong on Re, and can change which is lowest.", "r²SCAN can choose the wrong magnetic order, or give one to a crystal that really has none."], "caution": "The crystal's structure or ground state is in some doubt; see the notes after the results.", "values": {"mean_charges_e": {"Li": 0.92, "Re": 2.55, "F": -0.73}, "mean_basin_volumes_Å3": {"Li": 3.0, "Re": 11.6, "F": 13.6}}, "structure": {"cell": {"a": 4.661, "c": 9.137}, "sites": [["Li", "4e", 0, 0, 0.3376], ["Re", "2a", 0, 0, 0], ["F", "4f", 0.2979, 0.2979, 0], ["F", "8j", 0.3048, 0.3048, 0.3378]], "relaxed_in": "r²SCAN", "starting_structure": "a calculated one from the Open Quantum Materials Database"}, "ground_state": {"method": "r²SCAN", "program": "our DFT code", "energy_above_hull_meV_per_atom": 0, "magnetic_order": "antiferromagnetic"}, "notes_on_the_results": {"notes": ["The remaining notes are on the crystal's structure and ground state.", "Without a U, the gap in r²SCAN of a compound with moments on an open d shell can be several times too narrow."]}, "run_times": {"this_property": ["Our DFT code, r²SCAN single point with Bader charges (18 atoms, 192 k-points, spin-polarised): 19 s on 16 vCPUs (Intel Xeon)."]}}